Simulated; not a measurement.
{"formula": "TlI", "space_group": "Cmcm", "property": "refractive index and optical absorption", "method": {"name": "r²SCAN+rVV10 by independent particles, moved to HSE06's gap, without excitons, local fields, phonons or spin–orbit coupling", "program": "dft", "known_error": "In our tests on 54 crystals with direct gaps over 1.2 eV, it missed the refractive index measured below the gap by 3% on average, while Abbe numbers were about a quarter too high, and absorption near the edge was often only half the measured."}, "notes": ["If p, d or f levels of Tl and I form a band edge, spin–orbit coupling mixes them, which can shrink the spread between polarisations.", "The onsets share the error of HSE06's gap. In our tests on ten halides of Tl or Pb, HSE06 without spin–orbit coupling missed the measured gap by 0.3 eV on average, either way.", "In our tests on five halides of Tl or Pb, HSE06's gap with the coupling was 0.4 to 1.0 eV narrower than the measured one.", "Coordinates of k are in the reciprocal axes of the conventional cell.", "The remaining notes are on the crystal's structure and ground state.", "Without spin–orbit coupling, the gap in r²SCAN+rVV10 of a halide of Tl or Pb is typically about 10% too narrow.", "With spin–orbit coupling a gap in r²SCAN+rVV10 is usually too narrow, so it needn't be nearer the real one than the gap without."], "caution": "Some of these results are doubtful; see the notes after them.", "values": {"refractive_index_at_long_wavelengths": 2.55, "electronic_permittivity": 6.5, "refractive_index_at_589_nm": 2.79, "refractive_index_at_589_nm_by_polarisation": {"along a": 2.72, "along b": 2.78, "along c": 2.87}, "birefringence_at_long_wavelengths": 0.099, "birefringence_at_589_nm": 0.147, "abbe_number": null, "onset_of_direct_absorption_at_1_per_μm_eV": 2.71, "onset_above_band_gap_eV": 0.08, "onset_of_direct_absorption_at_10_per_μm_eV": 3.3, "direct_absorption_at_589_nm_per_μm": 0, "efficiency_of_an_ideal_solar_cell_0.5_μm_thick_by_direct_absorption_percent": 8.4}, "measured": ["Measured: electronic permittivity 7.7 (square of refractive index, labelled sodium D line).", "Measured: refractive index 2.78 (at 550 nm).", "Measured: refractive index 2.78 (at 589 nm, 298 K)."], "structure": {"cell": {"a": 4.598, "b": 12.843, "c": 5.174}, "sites": [["Tl", "4c", 0, 0.1041, 0.25], ["I", "4c", 0, 0.3625, 0.25]], "relaxed_in": "r²SCAN+rVV10", "starting_structure": "a measured one from the Crystallography Open Database"}, "ground_state": {"method": "r²SCAN+rVV10", "program": "dft", "energy_above_hull_meV_per_atom": 0, "magnetic_order": "none"}, "notes_on_the_results": {"notes": ["Every transition is moved up by 0.23 eV, which makes the least direct gap 2.63 eV, as in HSE06. That is also its band gap, to within 0.02 eV.", "The transition across r²SCAN+rVV10's least direct gap, at a point near k = (0, 0.99, 0.39), is allowed: its Kane energy 2|p|²/m is 2.33 eV, as a mean over polarisations (0.00 along a, 0.00 along b and 7.0 along c).", "Some polarisation reaches 1 per μm at 2.64 eV, and at 2.94 eV all of them do, a spread of 0.30 eV. By axis, it is first reached at 2.89 eV along a, 2.94 eV along b and 2.64 eV along c.", "Up to 10 eV, the mean ε₂, smoothed by 0.1 eV, has a peak of 15 at 4.3 eV.", "The mean index rises by 0.2460 from 656 to 486 nm, for an Abbe number of 7.3, which doesn't count, since the crystal absorbs at or near those wavelengths.", "Sunlight (AM1.5G) offers 4.8 mA/cm² above the band gap of 2.62 eV, of which a film 500 nm thick on a mirror, with no reflection at its front, absorbs 3.9. With only the radiative loss of a perfect absorber with that gap, a film's efficiency would be 8.4%.", "Spin–orbit coupling, which is left out, narrows the least direct gap by 0.34 eV, and may move the onsets by as much. A solar cell's efficiency could be far from this one."]}, "run_times": {"this_property": ["HSE06 single point with band energies (4 atoms, 75 k-points, bands at 9 k-points): 12 s on 16 vCPUs (AMD EPYC).", "r²SCAN+rVV10 single point with independent-particle optics (4 atoms, 120 k-points, 60-point k-mesh for the optics, 57 bands, k·p interpolation between the k-points): 23 s on 4 vCPUs (AMD EPYC).", "r²SCAN+rVV10 single point with independent-particle optics (4 atoms, 120 k-points, 1 k-point for the optics, 10 empty bands): 12 s on 4 vCPUs (AMD EPYC).", "Together these used 5.5 vCPU-minutes."]}}